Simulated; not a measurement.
{"formula": "K2UCl5", "space_group": "Pnma", "property": "a calculation that gave no result", "of": {"calculation": "the electrons' response", "settings": {"functional": "hse06"}}, "method": {"name": "the electrons' response in HSE06, for the crystal as relaxed in r²SCAN+U (U = 1 eV on uranium)", "program": "dft"}, "notes": ["The remaining notes are on the crystal's structure and ground state.", "The ground state's moments on uranium are the spins alone, without the orbital moments that spin–orbit coupling brings. The real moments on uranium, and their order, may be quite different, or they may vanish.", "In our tests on UO₂, CeO₂ and CeF₃, the gap in r²SCAN+U was about 1 to 3 eV too narrow (against the measured gaps in Chen and Kaltsoyannis, J. Phys. Chem. C 126, 11426, 2022; Lukens et al., Chemical Science, 2023; and Itoh et al., Journal of Luminescence, 2009).", "With spin–orbit coupling a gap in r²SCAN+U is usually too narrow, so it needn't be nearer the real one than the gap without.", "r²SCAN+U can choose the wrong magnetic order, or give one to a crystal that really has none."], "caution": "The crystal's structure or ground state is in some doubt; see the notes after the results.", "structure": {"cell": {"a": 12.808, "b": 8.807, "c": 8.019}, "sites": [["K", "8d", 0.1724, 0.0044, 0.0452], ["U", "4c", 0.0049, 0.25, 0.5764], ["Cl", "4c", 0.0069, 0.25, 0.9292], ["Cl", "4c", 0.1804, 0.25, 0.3669], ["Cl", "4c", 0.2927, 0.25, 0.8286], ["Cl", "8d", 0.0827, 0.5434, 0.6631]], "relaxed_in": "r²SCAN+U (U = 1 eV on uranium)", "starting_structure": "a calculated one from the Materials Project"}, "ground_state": {"method": "r²SCAN+U", "program": "dft", "energy_above_hull_meV_per_atom": 0, "magnetic_order": "ferromagnetic", "kind_of_order_is_decided_in_this_method": false}, "notes_on_the_results": {"notes": ["The electrons, or their response, did not reach self-consistency.", "The remaining notes are on the crystal's structure and ground state.", "The magnetic order is undecided, since the lowest states are too close to rank with confidence.", "The ground state's band edges weren't searched for again with spin–orbit coupling, so its gap with that may be too wide."]}, "run_times": {"this_calculation": ["HSE06 single point (32 atoms, 8 k-points, spin-polarised): 39 min on 16 vCPUs (Intel Xeon).", "HSE06 DFPT permittivity and Born charges with their ground state, stopped by an error, 2 runs (32 atoms, 8 k-points, spin-polarised): 93 min to 1.9 h each on 32 vCPUs (Intel Xeon).", "Together these used 119 vCPU-hours."]}}